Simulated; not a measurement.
{"formula": "C10H13ClN2O3S", "space_group": "P2_1", "property": "effective masses", "method": {"name": "r²SCAN+rVV10 without spin–orbit coupling or phonons, as the bare bands' conductivity masses, averaged over each edge's carriers at 300 K", "program": "The DFT code and BoltzTraP2 26.3.1"}, "notes": ["A carrier's mass is the harmonic mean over directions.", "The distance to the next band is the least at one k-point, among the states within 0.1 eV of the edge.", "Coordinates of k are in the reciprocal axes of the conventional cell.", "The remaining notes are on the crystal's structure and ground state.", "In a crystal of molecules, the gap in r²SCAN+rVV10 was typically 35 to 45% narrower than by G₀W₀ in our tests."], "values": {"electron_mass_mₑ": 5.7, "electron_masses_by_direction_mₑ": {"along a": 2.6, "along b": 8.2, "normal to the ab plane": 37}, "electron_density_of_states_mass_mₑ": 5.3, "effective_density_of_conduction_states_at_300_K_per_cm3": 3e+20, "conduction_bottom_at": "zone-boundary point k = (0.5, 0, −0.5)", "distance_to_the_next_conduction_band_eV": 0.0, "hole_mass_mₑ": 5.1, "hole_masses_by_direction_mₑ": {"at 3° from the normal to the ab plane": 2.4, "at 3° from a": 6.8, "along b": 39}, "hole_density_of_states_mass_mₑ": 6.2, "effective_density_of_valence_states_at_300_K_per_cm3": 3.9e+20, "valence_top_at": "Γ", "distance_to_the_next_valence_band_eV": 0.0}, "structure": {"cell": {"a": 5.823, "b": 8.805, "c": 11.772, "beta": 99.4}, "sites": [["C", "2a", 0.0136, 0, 0.3753], ["C", "2a", 0.0485, 0.8851, 0.2987], ["C", "2a", 0.0749, 0.4044, 0.9907], ["C", "2a", 0.0694, 0.2474, 0.7036], ["C", "2a", 0.1438, 0.4778, 0.5498], ["C", "2a", 0.2277, 0.2253, 0.6289], ["C", "2a", 0.264, 0.3411, 0.5538], ["C", "2a", 0.2211, 0.8297, 0.7749], ["C", "2a", 0.3691, 0.4202, 0.1635], ["C", "2a", 0.3905, 0.9057, 0.8705], ["H", "2a", 0.0398, 0.1593, 0.7637], ["H", "2a", 0.1104, 0.1051, 0.3765], ["H", "2a", 0.1107, 0.1006, 0.0683], ["H", "2a", 0.0518, 0.8113, 0.8007], ["H", "2a", 0.1752, 0.5658, 0.49], ["H", "2a", 0.1749, 0.6018, 0.0751], ["H", "2a", 0.1921, 0.8984, 0.6963], ["H", "2a", 0.324, 0.1201, 0.6294], ["H", "2a", 0.3089, 0.308, 0.1849], ["H", "2a", 0.2882, 0.7196, 0.7532], ["H", "2a", 0.3762, 0.4916, 0.2398], ["H", "2a", 0.3294, 0.0185, 0.8909], ["H", "2a", 0.4061, 0.8379, 0.9493], ["O", "2a", 0.0952, 0.2654, 0.98], ["O", "2a", 0.3409, 0.7748, 0.1759], ["O", "2a", 0.3952, 0.0414, 0.245], ["N", "2a", 0.0838, 0.9881, 0.086], ["N", "2a", 0.1973, 0.4875, 0.0745], ["S", "2a", 0.2443, 0.9181, 0.2021], ["Cl", "2a", 0.4662, 0.3143, 0.4626]], "relaxed_in": "r²SCAN+rVV10", "starting_structure": "a measured one from the Crystallography Open Database"}, "ground_state": {"method": "r²SCAN+rVV10", "program": "dft", "energy_above_hull_meV_per_atom": 232, "magnetic_order": "none"}, "notes_on_the_results": {"notes": ["The remaining notes are on the crystal's structure and ground state.", "Its volume ends 8% smaller than in the measured structure from which it began. The calculation leaves out thermal and zero-point expansion."], "on_the_method": {"known_error": "We have no test on crystals of molecules or on bands as narrow as its electrons' and holes', whose masses depend strongly on the functional, and whose real carriers often hop as small polarons."}}, "run_times": {"this_property": ["r²SCAN+rVV10 single point with band energies, 5 runs (60 atoms, 16 k-points): from 34 s (bands at 33 k-points) to 3.1 min (bands at 320 k-points) on 16 vCPUs, summing to 7.5 min.", "BoltzTraP2, band interpolation and Boltzmann transport (60 atoms, 7 bands, 411 irreducible k-points): 4 s on 4 vCPUs (AMD EPYC).", "Together these used 2.0 vCPU-hours."]}}